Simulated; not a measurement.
{"formula": "SrBi2O3(TeO3)", "space_group": "R3", "property": "band gap", "method": {"name": "HSE06, without phonons or spin–orbit coupling, but for the values that name the coupling", "program": "dft", "known_error": "In our tests on 56 compounds of Tl, Pb or Bi, HSE06 without spin–orbit coupling missed the measured gap by 0.5 eV on average, and was usually too wide."}, "notes": ["HSE06's band edges were sought on its k-mesh, at points where the ground state's bands lie at or near their edges, and where its own levels pointed to a narrower gap. So a place that symmetry doesn't fix is usually taken from those bands, and is only rough.", "The change that spin–orbit coupling makes to the gap is from HSE06 made self-consistent with it.", "In our tests on 16 gaps under 4 eV, HSE06 with the coupling was 0.2 eV narrower than measured on average, and it can be 1 eV narrower in an ionic crystal.", "Coordinates of k are in the reciprocal axes of the conventional cell."], "values": {"band_gap_eV": 3.72, "gap_type": "indirect", "valence_top_at": "Γ", "conduction_bottom_at": "near k = (0.69, −0.39, 0.27)", "least_direct_gap_eV": 4.06, "least_direct_gap_at": "near k = (0.56, −0.36, 1.04)", "band_gap_with_spin_orbit_eV": 3.06, "least_direct_gap_with_spin_orbit_eV": 3.25}, "structure": {"cell": {"a": 6.226, "c": 15.644}, "sites": [["Sr", "3a", 0, 0, 0], ["Bi", "3a", 0, 0, 0.2135], ["Bi", "3a", 0, 0, 0.745], ["Te", "3a", 0, 0, 0.5321], ["O", "9b", 0.0258, 0.7615, 0.6013], ["O", "9b", 0.0917, 0.3713, 0.7925]], "relaxed_in": "r²SCAN", "starting_structure": "a calculated one from the Alexandria database"}, "ground_state": {"method": "r²SCAN", "program": "dft", "energy_above_hull_meV_per_atom": 106, "band_gap_eV": 3.02, "band_gap_with_spin_orbit_eV": 2.43, "magnetic_order": "none"}, "run_times": {"this_property": ["HSE06 single point with band energies, 2 runs (10 atoms, 3×3×3 k-mesh): 15 s (bands at 4 k-points) and 19 s (bands at 6 k-points) on 16 vCPUs (AMD EPYC).", "HSE06+SOC single point with band energies (10 atoms, 3×3×3 k-mesh, bands at 4 k-points): 2.2 min on 16 vCPUs (AMD EPYC).", "Together these used 45 vCPU-minutes."]}}